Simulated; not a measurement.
{"formula": "MoP5O15", "space_group": "P2_1/m", "property": "orbital make-up of the electronic states", "method": {"name": "r²SCAN+U+rVV10 (U = 2.7 eV on Mo), with Löwdin's projections of the states", "program": "our DFT code", "known_error": "In our tests on eleven compounds of Cr to Ni, VASP's U, which acts on other orbitals than our DFT code's, gave the d states 1 to 9 points more of the valence edge, in one made the lowest empty state another band's, and moved the d states' centre up by up to 0.4 eV and the anion's p down by up to 0.6 in the five where those were compared, while another choice of orbitals often changes a share by 10 to 60% of itself."}, "notes": ["Our DFT code projects the states on free atoms' orbitals, made orthogonal by Löwdin's method, and our own script averages over energy, so counts and shares are approximate.", "A shell's centre is the mean energy of the middle 80% of its filled states, over all its element's atoms, and its marks are the means around their 10% and 90% points. Its count includes its share of the bonds, so a formally empty shell has one too.", "Energies are from the valence-band top, and states are counted down to −12 eV. A shell may have gaps between its marks, so its centre is a mean and needn't be a level. Weight in a distant band can pull a mark far out, and the centre too.", "The U lowers the filled states of the shell that it acts on and raises the empty ones, so these figures depend on its size.", "The shares of the highest filled and the lowest empty state are means over any states that are degenerate with them. Those within 0.3 eV can differ, since a flatter band nearby can outweigh that state.", "The rest of the states lies in shells that aren't named, such as most elements' outer s, or in no orbital, as between the atoms. Most metals' empty p shells aren't projected on, so their neighbours' counts and shares take in part of that weight.", "The remaining notes are on the crystal's structure and ground state.", "r²SCAN+U+rVV10 can choose the wrong magnetic order, or give one to a crystal that really has none."], "caution": "Some of these results are doubtful; see the notes after them.", "structure": {"cell": {"a": 5.188, "b": 13.663, "c": 8.725, "beta": 104.61}, "sites": [["Mo", "2a", 0, 0, 0], ["P", "2e", 0.0311, 0.25, 0.4834], ["P", "4f", 0.1552, 0.0743, 0.6747], ["P", "4f", 0.502, 0.1421, 0.9805], ["O", "2e", 0.3089, 0.25, 0.4609], ["O", "2e", 0.4526, 0.25, 0.0311], ["O", "2e", 0.8487, 0.25, 0.3198], ["O", "4f", 0.0148, 0.5302, 0.2224], ["O", "4f", 0.0281, 0.6617, 0.4134], ["O", "4f", 0.201, 0.6259, 0.9867], ["O", "4f", 0.28, 0.012, 0.5803], ["O", "4f", 0.3581, 0.0753, 0.0667], ["O", "4f", 0.3806, 0.1411, 0.7974]], "relaxed_in": "r²SCAN+U+rVV10 (U = 2.7 eV on Mo)", "starting_structure": "a calculated one from the Alexandria database"}, "values": {"filled_shells": {"Mo 4d": {"electrons_per_atom": 3.7, "centre_eV": -3.77, "lower_mark_eV": -7.7, "upper_mark_eV": -0.1}, "P 3p": {"electrons_per_atom": 1.1, "centre_eV": -6.44, "lower_mark_eV": -10.5, "upper_mark_eV": -2.2}, "O 2p": {"electrons_per_atom": 4.8, "centre_eV": -3.86, "lower_mark_eV": -8.0, "upper_mark_eV": -1.2}}, "shares_within_0.3_eV_of_the_valence_band_top_percent": {"O 2p": 48, "Mo 4d": 46, "P 3p": 1, "the rest": 4}, "shares_within_0.3_eV_of_the_conduction_band_bottom_percent": {"O 2p": 96, "P 3p": 2, "the rest": 2}, "shares_of_the_highest_filled_state_percent": {"O 2p": 49, "Mo 4d": 46, "P 3p": 1, "the rest": 4}, "shares_of_the_lowest_empty_state_percent": {"O 2p": 97, "P 3p": 2, "the rest": 2}, "other_spins_edge_below_the_valence_band_top_eV": 0.0, "other_spins_edge_above_the_conduction_band_bottom_eV": 1.51, "top_and_bottom_have_opposite_spins": true}, "ground_state": {"method": "r²SCAN+U+rVV10", "program": "our DFT code", "energy_above_hull_meV_per_atom": 112, "magnetic_order": "ferrimagnetic", "kind_of_order_is_decided_in_this_method": false}, "notes_on_the_results": {"notes": ["What a shell has below the lowest energy that is counted, as in the 2s bands of N, O and F, is left out, so its count can be short. That limit may run through a band here, so the marks and centres of P 3p may depend on it.", "The remaining notes are on the crystal's structure and ground state.", "The magnetic order is undecided, since the lowest states are too close to rank with confidence.", "The electrons with a U may settle in several states, and this is the lowest that a search found in this cell.", "The gap in r²SCAN+U+rVV10 may be too narrow, but a U on Mo or W can also open a gap in a crystal that is really a metal."]}, "run_times": {"this_property": ["Our DFT code, r²SCAN+U+rVV10 single point with density of states (42 atoms, 72 k-points, 308-point k-mesh for the density of states, spin-polarised): 8.5 min on 16 vCPUs (Intel Xeon)."]}}